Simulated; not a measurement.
{"formula": "LaMn2Si2B", "space_group": "P4/mmm", "property": "optical response and colour of a metal", "method": {"name": "r²SCAN", "program": "dft", "known_error": "In our tests on 21 metals, its reflectance near 633 nm missed the measured one by 4 percentage points in the median, but by 19 to 28 in copper, TiN and AuAl₂, and in an earlier test by 38 in VN."}, "notes": ["The spectrum is that of independent particles, without local fields or spin–orbit coupling. The free electrons' damping isn't calculated, but taken as 0.1 eV. The transitions between bands are smeared by 0.1 eV, and their lifetimes, which would smooth peaks and dips, are left out.", "A reflectance is a flat surface's at normal incidence, and the colour is that of its mirror reflection in daylight. They and ε are means over polarisations. The film is free-standing and has that mean ε, and the sunlight is AM1.5G. The sphere is far smaller than the wavelength, and a value for a range is a mean over photon energy.", "These are the figures of the magnetic order that is given, and can change much with that order. The plasma energy and colour can be far off if the moments are false. r²SCAN misplaces the f levels of La, so the transitions from or to them are unreliable.", "The lowest plasmon is taken as the first energy at which ε₁ rises through zero with an ε₂ under 2, or under 5 if that zero is sharp. The strongest peak of energy loss can lie far higher. Over 8 eV ε₁ often grazes zero, so the plasmon can be many eV wide, and another zero could have counted. Its energy hasn't been tested against measurement.", "The remaining notes are on the crystal's structure and ground state.", "r²SCAN can give a metal moments that are too large, or that the real one lacks, and can choose the wrong order."], "caution": "The crystal's structure or ground state is in some doubt; see the notes after the results.", "values": {"unscreened_plasma_energy_of_free_electrons_eV": 3.74, "least_unscreened_plasma_energy_over_polarisations_eV": 3.59, "polarisation_of_plasmon_and_onset": "along c", "lowest_plasmon_eV": 15.47, "interband_onset_eV": null, "reflectance_percent": {"450 nm": 45, "550 nm": 47, "633 nm": 52, "650 nm": 53}, "permittivity_at_633_nm": {"ε1": 0.12, "ε2": 18}, "interband_ε2": {"0.5 eV": 31, "0.75 eV": 27, "1 eV": 25, "1.25 eV": 26, "1.5 eV": 25, "2 eV": 17, "3 eV": 14, "5 eV": 11}, "colour_CIELAB": {"L*": 75, "a*": 4, "b*": 3, "C*": 5}, "sunlight_absorbed_by_an_opaque_piece_percent": 47, "daylight_through_a_10_nm_film_percent": 29, "width_of_hyperbolic_range_eV": 0.0, "absorption_of_a_small_sphere_in_water_um2_per_um3": {"400 to 700 nm": 15, "700 to 1350 nm": 5.2}, "mean_interband_ε2_from_800_to_2500_nm": 27}, "structure": {"cell": {"a": 4.126, "c": 5.529}, "sites": [["La", "1a", 0, 0, 0], ["Mn", "2e", 0, 0.5, 0.5], ["Si", "2h", 0.5, 0.5, 0.2282], ["B", "1b", 0, 0, 0.5]], "relaxed_in": "r²SCAN", "starting_structure": "a calculated one, made by putting other elements into a structure from the Materials Project or the Crystallography Open Database and relaxing it with the learned potential PET-OMat"}, "ground_state": {"method": "r²SCAN", "program": "dft", "energy_above_hull_meV_per_atom": 111, "magnetic_order": "ferromagnetic", "kind_of_order_is_decided_in_this_method": false}, "notes_on_the_results": {"notes": ["The free electrons' plasma energy is 3.74 eV (3.6 across c and 4.0 along c). The plasmon is given for light polarised along c, where the crystal conducts best. That polarisation's ε₁ first rises through zero at 0.91 eV, but with an ε₂ of 25 that is too damped to count as a plasmon. The lowest zero that is sharp, or has little loss, is the plasmon at 15.47 eV.", "For light polarised along c, the ε₂ of the transitions between bands is already over 1 at 0.3 eV, the lowest energy that is looked at, so no onset is given. A clear window, in which it stays under 1 just above the plasmon, is looked for only where the plasmon lies under 5 eV.", "At 633 nm, by axis, ε is −2.0 + 19i across c and 4.3 + 17i along c. Depending on the polarisation, it reflects 55% across c and 48% along c, a contrast of 7 points.", "The absorption of a small sphere of it in water has no strong, clear peak between 0.5 and 5 eV, but rises to 45 μm² per μm³ by 5 eV. The sphere's plasmon needs ε₁ near −3.5 and a small ε₂.", "From 4.73 eV to 5.39 eV, ε₁ is negative for one polarisation and positive for another, and that is the widest of several such stretches. But to count as hyperbolic it has to be larger in size than ε₂ in both, and no such range is 0.05 eV wide. Within that stretch it comes nearest at 5.08 eV, where ε is 0.67 + 10i across c and −3.8 + 11i along c.", "The remaining notes are on the crystal's structure and ground state.", "The magnetic order is undecided, since the lowest states are too close to rank with confidence."]}, "run_times": {"this_property": ["r²SCAN single point with independent-particle optics (6 atoms, 864 k-points, 81 bands, k·p interpolation between the k-points, spin-polarised): 73 s on 4 vCPUs (AMD EPYC)."]}}